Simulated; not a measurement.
{"formula": "FePt", "space_group": "P4/mmm", "property": "relaxed structure and ground state", "method": {"name": "revPBE", "program": "dft", "in_general": "The crystal is relaxed with density functional theory in a plane-wave PAW code, using revPBE, a GGA functional, with spin. DFT starts from a learned potential's guess (PET-MAD or PET-OMat) where that lies near the starting structure, and from the starting structure too where the guess goes far. A few collinear magnetic orders are tried wherever a moment survives, and the relaxation keeps the starting symmetry unless such an order lowers it. All this is at 0 K, for perfectly ordered crystals, without zero-point energy, spin–orbit coupling, a Hubbard U or long-range dispersion forces."}, "values": {"volume_Å3_per_atom": 14.28, "density_g_per_cm3": 14.59, "formation_energy_eV_per_atom": -0.254, "band_gap_eV": 0.0, "magnetic_order": "ferromagnetic", "net_spin_moment_μB_per_formula_unit": 3.35, "largest_atomic_spin_moment_μB": 3.05}, "structure": {"cell": {"a": 2.747, "c": 3.785}, "sites": [["Fe", "1a", 0, 0, 0], ["Pt", "1d", 0.5, 0.5, 0.5]], "relaxed_in": "revPBE", "starting_structure": "a measured one from the Crystallography Open Database", "before_relaxation": {"space_group": "P4/mmm", "cell": {"a": 2.722, "c": 3.7}, "sites": [["Fe", "1a", 0, 0, 0], ["Pt", "1d", 0.5, 0.5, 0.5]]}}, "measured": ["Measured at an unlisted temperature: a = 2.722 Å and c = 3.700 Å (Yuasa et al., Journal of the Physical Society of Japan 63, 3129, 1994; COD 1540807). The relaxed volume is 4.2% larger."], "notes_on_the_results": {"notes": ["Relaxed FePt: space group P4/mmm, 2 atoms in the primitive cell, 14.28 Å³ per atom, 14.59 g/cm³", "Neighbours: Fe has 8 Pt at 2.71 Å and 4 Fe at 2.75 Å [cuboctahedron]. Pt has 8 Fe at 2.71 Å and 4 Pt at 2.75 Å [cuboctahedron].", "Formation energy: −0.254 eV per atom, from ferromagnetic bcc Fe (space group Im-3m) and fcc Pt (space group Fm-3m).", "Magnetism: ferromagnetic, with a net moment of 3.35 μB per formula unit (μ₀M = 1.369 T). The moments within atomic spheres, whose radii are about 0.4 of each atom's shortest bond and so grow with it, are Fe 3.05, Pt 0.38 μB.", "This is the lowest state found from ten collinear starts. On the structure relaxed from parallel spins, rougher runs with fewer k-points give the states these energies in meV per Fe, by the share of Fe–Fe pairs that are opposed: parallel, 0; none at 2.75 Å, all at 3.79 Å and none at 3.88 Å, +12.7; half at 2.75 Å, none at 3.79 Å and all at 3.88 Å, +34; 1/4 at 2.75 Å, none at 3.79 Å and half at 3.88 Å, +44; all at 2.75 Å, all at 3.79 Å and none at 3.88 Å, +71. With each relaxed and with the full k-points, the best other state lies 6.2 meV per Fe higher. The list leaves out further states, from +115 up.", "Band gap (revPBE): none, so it is a metal. The density of states at the Fermi level, averaged over about 0.1 eV, is 0.69 per eV per atom. Its spin polarisation is 43%, in favour of the minority spin."]}, "run_times": {"this_calculation": ["revPBE single point, 14 runs: from 2 s (2 atoms, 1,792 k-points, light settings) to 46 s (8 atoms, 448 k-points, spin-polarised, light settings) on 4 vCPUs (Intel Xeon), summing to 3.4 min.", "revPBE relaxation, 4 runs (spin-polarised): from 27 s (4 atoms, 726 k-points, 5 steps) to 67 s (2 atoms, 6,936 k-points, 4 steps) on 4 vCPUs (Intel Xeon), summing to 2.9 min.", "revPBE relaxation (4 atoms, 3,468 k-points, spin-polarised, 5 steps): 15 s on 16 vCPUs (AMD EPYC).", "revPBE single point with band energies (2 atoms, 6,936 k-points, bands at 603 k-points, spin-polarised): 37 s on 4 vCPUs (Intel Xeon).", "Together these used 32 vCPU-minutes."]}}